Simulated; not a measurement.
{"formula": "SrCa2Te3", "space_group": "Immm", "property": "point defect", "of": {"defect": "Ni on Ca's site"}, "method": {"name": "HSE06 supercell at one k-point, with the atoms held where r²SCAN+rVV10 left them after a search in PBEsol, and corrected for its size", "program": "VASP 6.6.1, with our DFT code for the band gap and the permittivities, and pydefect 0.10.1 for the correction", "known_error": "Twelve levels of V to Ni in five semiconductors, none an oxide or halide, lay 0.2 eV too near the valence band on average and up to 0.75."}, "notes": ["Charges from +4 to −2 were calculated, in a supercell of 48 atoms whose images lie 11.2 Å apart. There, at one mean-value k-point, away from Γ, VASP relaxed 42 defect structures with PBEsol, and then, with r²SCAN+rVV10, the best at each charge that the defect held. A relaxation stops, often at its first step in the second functional, once it is predicted to gain under 4 meV more in the first or 8 meV in the second, and that gain is counted. One that runs out of steps may have up to 50 meV left. The size correction (after Kumagai and Oba) uses a static permittivity of 11.0 to 11.6 by axis.", "Where Ni has a partly filled d or f shell, its levels are less sure, since its structures and spins come from semilocal functionals, and a hybrid too can misplace such a shell.", "An electron that might trap itself beside it wasn't sought. Only the nearest neighbours are listed, so longer bonds may be left out.", "The remaining notes are on the crystal's structure and ground state.", "The gap in r²SCAN+rVV10 is typically 20 to 30% too narrow, by our tests.", "With spin–orbit coupling a gap in r²SCAN+rVV10 is usually too narrow, so it needn't be nearer the real one than the gap without."], "structure": {"cell": {"a": 4.561, "b": 6.472, "c": 13.688}, "sites": [["Sr", "2a", 0, 0, 0], ["Ca", "4i", 0, 0, 0.3345], ["Te", "2d", 0.5, 0, 0.5], ["Te", "4j", 0.5, 0, 0.1738]], "relaxed_in": "r²SCAN+rVV10", "starting_structure": "a calculated one from the Alexandria database"}, "values": {"host_band_gap_eV": 2.33, "stable_charges": [0, -1], "transition_levels": [{"charges": "0/-1", "above_valence_band_eV": 1.0, "below_conduction_band_eV": 1.32}]}, "ground_state": {"method": "r²SCAN+rVV10", "program": "our DFT code", "energy_above_hull_meV_per_atom": 11, "magnetic_order": "none"}, "notes_on_the_results": {"notes": ["VASP then ran HSE06 on six of the defect's structures and on the perfect cell, with the atoms held. Those are the states that were stable in r²SCAN or might become so, with any other spin that lay lowest in PBEsol but that neither of the two could hold, and the hybrid hasn't tested any other charge. The valence-band top is the perfect cell's highest level, moved by r²SCAN's step from its k-point to the true top, and the gap of 2.3 eV is HSE06's by our DFT code. These values leave out spin–orbit coupling, which narrows the ground state's gap by 0.27 eV.", "As the Fermi level rises through the gap, the defect's charge goes from 0 to −1. (0/−1) lies 1.00 eV above the valence-band top and 1.32 eV below the conduction-band bottom. No positive state was found to be stable in the gap (though the crossing (+1/0) lies only 0.19 eV inside the valence band).", "Counting from the valence-band top, the study from r²SCAN+rVV10's energies, in the same gap, has (+1/0) at 0.00 eV; (0/−1) at 1.09 eV; (−1/−2) at 2.16 eV.", "At a charge of 0, with two unpaired electrons and 87% of the atoms' spin on one Ni, it has 5 Te at 2.75 to 3.33 Å, where Ca had 6 Te at 3.17 to 3.24 Å (of which 1 Te is now 3.51 Å away), and lies 0.4 Å off the site. At a charge of −1, with one unpaired electron and 97% of the atoms' spin on one Ni, it has 3 Te at 2.51 to 2.57 Å, where Ca had 6 Te at 3.17 to 3.24 Å (of which 3 Te are now 4.52 to 4.60 Å away), and lies 1.8 Å off the site.", "These further numbers aren't settled. A state at a charge of +4 isn't counted, since a carrier is held only weakly or loosely, and a distortion that wasn't calculated might trap it. If it is counted, then by HSE06's own states, at +4, +2, +1, 0, −1 and −2, the uncounted state at a charge of +4 misses being stable by 2.03 eV. The energy of so spread a hole depends on the cell. At its one k-point, the perfect crystal's highest filled level lies 0.31 eV below the valence-band top, and the hole gains up to 0.08 eV by exchange with itself."]}, "run_times": {"this_property": ["Our DFT code, r²SCAN single point, 2 runs (6 atoms): 6 s (48 k-points) and 11 s (192 k-points) on 4 vCPUs (AMD EPYC).", "Our DFT code, r²SCAN single point with band energies, 3 runs (6 atoms, 48 k-points): from 11 s (bands at 18 k-points) to 15 s (bands at 38 k-points) on 4 vCPUs (AMD EPYC), summing to 39 s.", "Our DFT code, HSE06 single point with band energies (6 atoms, 48 k-points, bands at 2 k-points): 47 s on 16 vCPUs (Intel Xeon).", "Our DFT code, r²SCAN single point with band energies (6 atoms, 135 k-points, bands at 4 k-points): 7 s on 4 vCPUs (Intel Xeon).", "Our DFT code, r²SCAN DFPT Γ-point phonons, permittivity and Born charges with their ground state (6 atoms, 72 k-points, further k-points of its own for the field's response): 32 s on 16 vCPUs (Intel Xeon).", "pydefect, finite-size charge corrections, 53 runs: 1 to 3 s each on 4 vCPUs (AMD EPYC), summing to 2.2 min.", "Its runs, timed or not, include those on the perfect crystal, and the semilocal search for the defect's structures."]}}